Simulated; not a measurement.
{"series": "Guests making the same hops into vacancies of amorphous W₄N, in which only the guest changes", "guest": "V", "host": "amorphous W₄N", "what": "One V atom on a site of W, hopping into a vacancy of that site's element beside it. A real glass needn't diffuse by vacancies, which can close up, above all when it's warm.", "method": "Plane-wave PAW DFT in our DFT code, in neutral cells at the host's own lattice, with a Gaussian smearing of 0.1 eV and no vibrational terms. r²SCAN relaxed the atoms to about 0.025 eV/Å, and ran climbing-image elastic bands to 0.06, at the one k-point (¼, ¼, ¼) and without the program's default test that a top has only one unstable direction. Its energies are single points with a search for lower electronic states, on a shifted 2×2×2 mesh, with a smooth cutoff centred on 510 eV, and are extrapolated to no smearing. PBEsol and RPBE have the same structures, scaled to the host's volume in that functional, with no relaxation or search of their own, so a very low barrier can come out negative. They start from r²SCAN's state, or for a foreign guest from V to Ni afresh, with a moment on it.", "search": "The learned potential PET-MAD-S 1.6 tried 24 random vacancies, each with up to three of its nearest like atoms. 24 stayed open at both ends of a hop with a barrier, and each took its easiest such hop. r²SCAN ran 12 of them for the host's own atom, and these are among those that it confirmed. So they aren't a fair sample of all its sites, and probably favour that atom over a guest. A guest starts from that atom's band. The potential also relaxed three bowed paths for it, and r²SCAN ran the lowest that went another way, if that was about as low. Other neighbours' hops, and the vacancy's way back round the guest, weren't tried.", "definitions": "The substitution energy is that of exchanging a host atom for the guest, with both elements as reservoirs. It and the binding count from any lower state to which the host relaxed once its atom was put back (host_settled_by_eV). A vacancy's formation energy is against its own element too. The binding is positive where the guest makes the vacancy cheaper to form. The barrier is the path's top over its start. The activation over the host's own atom is the guest's barrier, less that atom's on the same hop and less the binding. An element's reference is its crystal, relaxed in each functional: body-centred cubic V; body-centred cubic W. A rate is (kT/h) exp(−barrier/kT), with that prefactor assumed, for a guest that is already at the start. It ignores the hop back, and so is no rate of diffusion. Neighbours lie within 0.45 Å of the sum of the two covalent radii. Charges and volumes are Bader's, and are null where the program warned of unstable basins at or beside the guest, and for Be, whose charges proved erratic. Moments are Hirshfeld's, and in a host that is otherwise no magnet a small one on the cell alone may be an artefact. atoms_near lists those within 3.6 Å of the guest, by their x, y and z from it in Å. band is at the one k-point, and gives each image's distance of the guest from its start in Å, and its energy in eV. Of the other bands, an unfinished one was usually stopped as too high, so its top is no saddle, and one to no well ends under 0.05 eV below its top. band's_warnings are the program's own codes. estimated_change_at_a_relaxed_volume_eV comes from the pressures and the bulk modulus, and isn't included in any value.", "lab_check": "This sort of host hasn't been checked. In metallic glasses, changes between guests in the main method's mean activation over the host's own atom missed those in measured activation energies of diffusion by 105% of their size.", "known_errors": "Sites differ, and one guest's barriers in one host scatter by a median 60% of their mean. A missed path leaves a barrier too high. Twice as many bowed paths from another seed moved 48 barriers by a mean of 0.000 eV (0.0% of their mean size). Going from the one k-point to the mesh moved 1309 barriers of voids and vacancies by a mean of 0.05 eV (5% of their mean size), and a 3×3×3 mesh then moved 16 voids' barriers by a mean of 0.02 eV (1% of their mean size). VASP's r²SCAN, on the same structures, differed from 23 barriers by a mean of 0.005 eV (0.5% of their mean size). The test of a top's order left 13 voids' barriers unchanged, 12 of them in metallic glasses. Three more, in trial cells of nitrides, gave no comparison, as the repeat found a lower start. No larger cell was tried.", "the_host": {"cells": "3 periodic cells with no surface, chosen from four or five for a low energy and no strong Bragg peak, though so small a cell can be partly ordered or demixed. Learned potentials quenched them from the melt (NEP89, under 1 GPa, at about 200 and 600 K/ps; PET-MAD-S 1.6 at about 1000 K/ps), with springs to keep hot anions from pairing. The learned PET-MAD-S 1.6 annealed each briefly and kept whichever of 550 or more local disturbances, swaps of unlike atoms among them, lowered it, and r²SCAN relaxed it to about zero stress. Such a glass can still settle further, and a deposited film can be more porous, less pure or crystalline.", "atoms_in_a_cell": {"N": 20, "W": 80}, "in_r²SCAN_without_spin": {"density_g_cm3": 17.42, "one_cell's_rough_bulk_modulus_GPa": 300, "states_at_the_Fermi_level_per_eV_and_atom": 0.53, "mean_Bader_charges_e": {"N": -1.56, "W": 0.39}}}, "over_the_hops": {"on_W_sites": {"substitution_energy_eV": {"count": 4, "mean": {"r²SCAN": -0.66, "PBEsol": -0.57, "RPBE": -0.58}, "r²SCAN's_range": [-0.87, -0.53], "r²SCAN's_standard_error": 0.07, "methods'_agreement_beyond_0.05_eV": {"on_each_member's_sign": {"agree": 4, "disagree": 0}, "on_each_pair's_order": {"agree": 5, "disagree": 0, "too_close_to_tell": 1}}}, "binding_to_the_vacancy_eV": {"count": 4, "mean": {"r²SCAN": -0.1, "PBEsol": -0.13, "RPBE": -0.08}, "r²SCAN's_range": [-0.21, 0.08], "r²SCAN's_standard_error": 0.07, "methods'_agreement_beyond_0.05_eV": {"on_each_member's_sign": {"agree": 3, "disagree": 0, "too_close_to_tell": 1}, "on_each_pair's_order": {"agree": 5, "disagree": 0, "too_close_to_tell": 1}}}, "barrier_eV": {"count": 4, "mean": {"r²SCAN": 0.64, "PBEsol": 0.55, "RPBE": 0.62}, "r²SCAN's_range": [0.27, 1.15], "r²SCAN's_standard_error": 0.19, "methods'_agreement_beyond_0.05_eV": {"on_each_member's_sign": {"agree": 4, "disagree": 0}, "on_each_pair's_order": {"agree": 5, "disagree": 1}}}, "activation_over_the_host's_own_atom_eV": {"count": 4, "mean": {"r²SCAN": -0.06, "PBEsol": 0.01, "RPBE": -0.04}, "r²SCAN's_range": [-0.15, 0.09], "r²SCAN's_standard_error": 0.05, "methods'_agreement_beyond_0.05_eV": {"on_each_member's_sign": {"agree": 3, "disagree": 1}, "on_each_pair's_order": {"agree": 4, "disagree": 1, "too_close_to_tell": 1}}}}}, "hops": [{"hop": 1, "cell": 1, "between_sites_of": "W", "barrier_eV": {"r²SCAN": 1.15, "PBEsol": 1.08, "RPBE": 1.07}, "end_over_start_eV": {"r²SCAN": -0.33, "PBEsol": -0.37, "RPBE": -0.35}, "substitution_energy_eV": {"r²SCAN": -0.62, "PBEsol": -0.53, "RPBE": -0.53}, "binding_to_the_vacancy_eV": {"r²SCAN": -0.19, "PBEsol": -0.19, "RPBE": -0.17}, "activation_over_the_host's_own_atom_eV": {"r²SCAN": -0.15, "PBEsol": -0.1, "RPBE": -0.15}, "barrier_of_the_host's_own_atom_eV": {"r²SCAN": 1.49, "PBEsol": 1.36, "RPBE": 1.4}, "vacancy's_formation_energy_with_no_guest_eV": {"r²SCAN": 2.78, "PBEsol": 2.84, "RPBE": 2.61}, "log10_of_the_hop's_rate_per_s": {"100 °C": {"r²SCAN": -2.7, "PBEsol": -1.6, "RPBE": -1.6, "spread": 1.1}, "400 °C": {"r²SCAN": 4.5, "PBEsol": 5.1, "RPBE": 5.1, "spread": 0.6}}, "in_r²SCAN": {"with_no_vacancy": {"distance_from_the_site_Å": 0.0, "neighbours": {"W": {"count": 12, "shortest_Å": 2.57, "mean_Å": 2.79}}, "charge_e": 0.87, "volume_Å³": 9.8, "moment_μB": 0.0}, "at_the_start": {"neighbours": {"W": {"count": 11, "shortest_Å": 2.56, "mean_Å": 2.79}}, "charge_e": 0.86, "volume_Å³": 10.5, "moment_μB": 0.0, "atoms_near": "W -1.45 -1.49 1.49; W 1.42 1.52 -1.60; W 2.57 0.16 0.61; W -1.05 2.31 -0.82; W -0.69 -0.13 -2.58; W -2.70 -0.28 -0.62; W 0.44 0.20 2.75; W 1.89 -1.52 -1.52; W -0.69 -2.55 -1.18; W 0.99 2.50 1.17; W 1.67 -2.01 1.87"}, "at_the_top": {"neighbours": {"W": {"count": 10, "shortest_Å": 2.49, "mean_Å": 2.92}}, "charge_e": 0.85, "volume_Å³": 11.5, "moment_μB": 0.0, "atoms_near": "W -0.41 1.96 -1.49; W -0.91 -2.12 1.02; W -2.22 -0.81 -1.16; W 1.23 -0.36 2.37; W 1.63 2.04 0.75; W 1.99 0.97 -2.02; W -0.13 -0.63 -2.96; W 3.03 -0.32 0.15; W -0.17 -3.08 -1.66; W -3.08 1.71 -0.28"}, "moving_most_across_the_top": "the guest", "at_the_end": {"neighbours": {"W": {"count": 11, "shortest_Å": 2.59, "mean_Å": 2.77}}, "charge_e": 0.83, "volume_Å³": 10.5, "moment_μB": 0.0}, "jump_Å": 2.36, "neighbours_left_behind": 6, "other_atoms_that_moved_over_1_Å": [], "band": [[0.0, 0.0], [0.0, 0.08], [0.2, 0.29], [0.9, 1.05], [1.5, 0.76], [2.2, -0.1], [2.4, -0.33]], "moved_with_spin": false, "rise_in_the_cell's_pressure_from_start_to_top_GPa": -0.19, "estimated_change_at_a_relaxed_volume_eV": {"barrier": -0.01}}}, {"hop": 2, "cell": 1, "between_sites_of": "W", "barrier_eV": {"r²SCAN": 0.67, "PBEsol": 0.47, "RPBE": 0.63}, "end_over_start_eV": {"r²SCAN": -0.32, "PBEsol": -0.35, "RPBE": -0.44}, "substitution_energy_eV": {"r²SCAN": -0.87, "PBEsol": -0.76, "RPBE": -0.78}, "binding_to_the_vacancy_eV": {"r²SCAN": 0.08, "PBEsol": -0.01, "RPBE": 0.1}, "activation_over_the_host's_own_atom_eV": {"r²SCAN": -0.12, "PBEsol": -0.06, "RPBE": -0.11}, "barrier_of_the_host's_own_atom_eV": {"r²SCAN": 0.72, "PBEsol": 0.54, "RPBE": 0.64}, "vacancy's_formation_energy_with_no_guest_eV": {"r²SCAN": 2.78, "PBEsol": 2.98, "RPBE": 2.64}, "log10_of_the_hop's_rate_per_s": {"100 °C": {"r²SCAN": 3.9, "PBEsol": 6.6, "RPBE": 4.3, "spread": 2.7}, "400 °C": {"r²SCAN": 8.1, "PBEsol": 9.7, "RPBE": 8.4, "spread": 1.6}}, "in_r²SCAN": {"with_no_vacancy": {"distance_from_the_site_Å": 0.1, "neighbours": {"N": {"count": 2, "shortest_Å": 1.97, "mean_Å": 2.01}, "W": {"count": 12, "shortest_Å": 2.62, "mean_Å": 2.95}}, "charge_e": 1.08, "volume_Å³": 9.9, "moment_μB": 0.0}, "at_the_start": {"neighbours": {"N": {"count": 2, "shortest_Å": 1.94, "mean_Å": 1.95}, "W": {"count": 11, "shortest_Å": 2.67, "mean_Å": 2.99}}, "charge_e": 1.14, "volume_Å³": 10.6, "moment_μB": 0.0, "atoms_near": "N 0.32 -1.91 0.00; N 0.95 1.18 -1.26; W -1.80 -1.96 0.08; W -0.72 2.40 -1.08; W -0.62 0.47 2.64; W 0.01 0.15 -2.91; W 0.54 2.52 1.41; W 0.30 -2.11 2.03; W -2.59 0.25 -1.36; W 2.35 -1.93 -0.14; W 2.77 0.42 -1.52; W -2.51 1.96 1.09; W -1.16 -2.04 -2.42"}, "at_the_top": {"neighbours": {"N": {"count": 2, "shortest_Å": 2.05, "mean_Å": 2.31}, "W": {"count": 10, "shortest_Å": 2.48, "mean_Å": 3.08}}, "charge_e": 1.01, "volume_Å³": 11.8, "moment_μB": 0.0, "atoms_near": "N 0.30 0.62 -1.93; W -0.03 2.34 0.82; N -0.51 -2.39 -0.76; W -1.39 0.02 2.18; W -1.28 1.89 -1.64; W -0.43 -2.58 1.34; W 2.13 -0.08 -2.11; W 1.57 -2.50 -0.76; W -2.55 -2.00 -0.19; W -3.16 1.35 0.49; W -0.66 -0.30 -3.52; W 0.81 -0.96 3.37"}, "moving_most_across_the_top": "the guest", "at_the_end": {"neighbours": {"W": {"count": 12, "shortest_Å": 2.6, "mean_Å": 2.93}}, "charge_e": 0.91, "volume_Å³": 11.7, "moment_μB": 0.9, "cell's_moment_μB": 0.7, "moment's_size_in_each_method_μB": {"r²SCAN": 0.9, "PBEsol": 0.0, "RPBE": 0.0}}, "jump_Å": 2.56, "neighbours_left_behind": 8, "other_atoms_that_moved_over_1_Å": [], "band": [[0.0, 0.0], [0.1, 0.15], [0.2, 0.17], [1.0, 0.64], [1.7, 0.15], [1.9, -0.2], [2.0, -0.34], [2.3, -0.13], [2.5, -0.29], [2.5, -0.3], [2.6, -0.22]], "band's_warnings": ["neb_end_point"], "moved_with_spin": true, "rise_in_the_cell's_pressure_from_start_to_top_GPa": -1.19, "estimated_change_at_a_relaxed_volume_eV": {"barrier": -0.06}}}, {"hop": 3, "cell": 2, "between_sites_of": "W", "barrier_eV": {"r²SCAN": 0.27, "PBEsol": 0.14, "RPBE": 0.24}, "end_over_start_eV": {"r²SCAN": -1.45, "PBEsol": -1.28, "RPBE": -1.28}, "substitution_energy_eV": {"r²SCAN": -0.53, "PBEsol": -0.44, "RPBE": -0.45}, "binding_to_the_vacancy_eV": {"r²SCAN": -0.21, "PBEsol": -0.23, "RPBE": -0.19}, "activation_over_the_host's_own_atom_eV": {"r²SCAN": 0.09, "PBEsol": 0.06, "RPBE": 0.06}, "barrier_of_the_host's_own_atom_eV": {"r²SCAN": 0.39, "PBEsol": 0.3, "RPBE": 0.37}, "vacancy's_formation_energy_with_no_guest_eV": {"r²SCAN": 1.91, "PBEsol": 2.06, "RPBE": 1.84}, "log10_of_the_hop's_rate_per_s": {"100 °C": {"r²SCAN": 9.3, "PBEsol": 11.1, "RPBE": 9.6, "spread": 1.8}, "400 °C": {"r²SCAN": 11.2, "PBEsol": 12.1, "RPBE": 11.3, "spread": 0.9}}, "in_r²SCAN": {"with_no_vacancy": {"distance_from_the_site_Å": 0.0, "neighbours": {"W": {"count": 12, "shortest_Å": 2.51, "mean_Å": 2.86}}, "charge_e": 0.83, "volume_Å³": 10.5, "moment_μB": 0.0}, "at_the_start": {"neighbours": {"W": {"count": 10, "shortest_Å": 2.64, "mean_Å": 2.84}}, "charge_e": 0.85, "volume_Å³": 12.2, "moment_μB": 0.0, "atoms_near": "W 1.32 2.06 0.97; W -0.35 -2.26 -1.42; W 1.71 1.30 -1.64; W 0.83 -0.64 2.50; W -1.08 0.67 -2.45; W -1.54 -2.19 1.19; W 1.31 -2.55 0.73; W 2.94 -0.25 0.50; W -0.90 2.74 -0.88; W -2.82 -0.90 -0.76; N 2.65 -1.96 -0.65"}, "at_the_top": {"neighbours": {"W": {"count": 13, "shortest_Å": 2.55, "mean_Å": 3.09}}, "charge_e": 0.89, "volume_Å³": 12.2, "moment_μB": 0.9, "cell's_moment_μB": 0.9, "moment's_size_in_each_method_μB": {"r²SCAN": 0.9, "PBEsol": 0.0, "RPBE": 0.0}, "atoms_near": "W 1.61 -1.12 1.62; W 2.10 1.60 -0.04; W -0.78 -2.68 0.09; W -0.22 2.25 -1.91; W -0.22 3.04 0.52; W -2.10 -1.35 -1.84; W -1.58 1.08 2.46; W 0.68 -2.00 -2.34; W 1.24 1.61 2.48; W -3.02 -0.73 0.90; W -2.59 2.02 0.11; N -3.22 0.26 -0.88; W -1.15 -1.69 2.75; W -0.34 0.29 -3.56"}, "moving_most_across_the_top": "the guest", "at_the_end": {"neighbours": {"W": {"count": 13, "shortest_Å": 2.49, "mean_Å": 2.88}}, "charge_e": 0.88, "volume_Å³": 10.4, "moment_μB": 0.0}, "jump_Å": 2.13, "neighbours_left_behind": 4, "other_atoms_that_moved_over_1_Å": ["W 2.2", "W 1.1"], "band": [[0.0, 0.0], [0.4, 0.12], [1.3], [2.0, -0.06], [2.0, -0.75], [2.1, -1.44], [2.1, -1.57]], "band's_warnings": ["neb_end_point"], "moved_with_spin": true, "rise_in_the_cell's_pressure_from_start_to_top_GPa": -0.94, "estimated_change_at_a_relaxed_volume_eV": {"barrier": -0.06}}, "notes_on_the_results": {"doubts": ["At the end, a host atom lies over 1 Å from its place in the hop of the host's own atom."]}}, {"hop": 4, "cell": 3, "between_sites_of": "W", "barrier_eV": {"r²SCAN": 0.48, "PBEsol": 0.53, "RPBE": 0.53}, "end_over_start_eV": {"r²SCAN": -0.71, "PBEsol": -0.83, "RPBE": -0.69}, "substitution_energy_eV": {"r²SCAN": -0.6, "PBEsol": -0.54, "RPBE": -0.54}, "binding_to_the_vacancy_eV": {"r²SCAN": -0.07, "PBEsol": -0.1, "RPBE": -0.05}, "activation_over_the_host's_own_atom_eV": {"r²SCAN": -0.06, "PBEsol": 0.13, "RPBE": 0.02}, "barrier_of_the_host's_own_atom_eV": {"r²SCAN": 0.61, "PBEsol": 0.49, "RPBE": 0.56}, "vacancy's_formation_energy_with_no_guest_eV": {"r²SCAN": 2.11, "PBEsol": 2.2, "RPBE": 1.99}, "log10_of_the_hop's_rate_per_s": {"100 °C": {"r²SCAN": 6.4, "PBEsol": 5.8, "RPBE": 5.8, "spread": 0.6}, "400 °C": {"r²SCAN": 9.5, "PBEsol": 9.2, "RPBE": 9.2, "spread": 0.3}}, "in_r²SCAN": {"with_no_vacancy": {"distance_from_the_site_Å": 0.1, "neighbours": {"N": {"count": 1, "shortest_Å": 2.06, "mean_Å": 2.06}, "W": {"count": 10, "shortest_Å": 2.61, "mean_Å": 2.9}}, "charge_e": 0.85, "volume_Å³": 11.3, "moment_μB": 0.1, "cell's_moment_μB": 0.1}, "at_the_start": {"neighbours": {"N": {"count": 1, "shortest_Å": 1.97, "mean_Å": 1.97}, "W": {"count": 9, "shortest_Å": 2.68, "mean_Å": 2.92}}, "charge_e": 0.9, "volume_Å³": 12.8, "moment_μB": 0.4, "cell's_moment_μB": 0.3, "moment's_size_in_each_method_μB": {"r²SCAN": 0.4, "PBEsol": 0.0, "RPBE": 0.0}, "atoms_near": "N 1.54 -1.06 0.63; W -1.80 0.22 1.97; W 0.09 -2.42 1.20; W 1.54 2.10 -1.00; W 0.21 -0.25 -2.78; W 2.38 -0.78 -1.29; W 0.73 2.15 1.85; W 2.70 0.55 1.07; W -1.97 -1.45 -2.19; W -2.93 -1.64 0.27"}, "at_the_top": {"neighbours": {"W": {"count": 10, "shortest_Å": 2.64, "mean_Å": 3.06}}, "charge_e": 0.82, "volume_Å³": 14.2, "moment_μB": 2.0, "cell's_moment_μB": 2.0, "moment's_size_in_each_method_μB": {"r²SCAN": 2.0, "PBEsol": 0.7, "RPBE": 1.4}, "atoms_near": "W -1.49 0.01 2.18; W 0.55 -0.59 -2.63; N 2.18 -1.28 1.12; W 0.52 -2.54 1.33; W 1.97 1.98 -0.91; W 2.68 -0.93 -1.00; W 1.08 2.03 1.95; W -1.69 -1.74 -2.09; W -2.60 -1.90 0.44; W 3.09 0.54 1.14; W -1.49 2.80 1.52; N 0.52 3.37 -1.09"}, "moving_most_across_the_top": "the guest", "at_the_end": {"neighbours": {"N": {"count": 1, "shortest_Å": 1.99, "mean_Å": 1.99}, "W": {"count": 12, "shortest_Å": 2.85, "mean_Å": 3.03}}, "charge_e": 1.0, "volume_Å³": 12.5, "moment_μB": 0.8, "cell's_moment_μB": 0.6, "moment's_size_in_each_method_μB": {"r²SCAN": 0.8, "PBEsol": 0.0, "RPBE": 0.0}}, "jump_Å": 2.16, "neighbours_left_behind": 5, "other_atoms_that_moved_over_1_Å": [], "band": [[0.0, 0.0], [0.0, 0.0], [0.1, -0.03], [0.1, 0.12], [0.4, 0.41], [0.9, 0.27], [1.4, 0.04], [1.9, -0.57], [2.2, -0.75]], "band's_warnings": ["neb_end_point"], "moved_with_spin": true, "rise_in_the_cell's_pressure_from_start_to_top_GPa": -0.18, "estimated_change_at_a_relaxed_volume_eV": {"barrier": -0.01}}}], "run_times": ["r²SCAN relaxations and elastic bands in our DFT code, for a hop into a vacancy, 3 runs (99 atoms): 30 to 52 s each on one H200.", "searches for lower electronic states, and single points in r²SCAN, PBEsol and RPBE, in our DFT code, 7 runs (99 to 100 atoms): 28 to 94 s each on one H200.", "a search for paths on the learned potential PET-MAD-S 1.6, 4 runs (99 atoms): 215 to 539 s each on 4 vCPUs (AMD EPYC).", "r²SCAN relaxations and elastic bands in our DFT code, for a hop into a vacancy, 5 runs (99 atoms): 31 to 117 s each on one H100.", "searches for lower electronic states, and single points in r²SCAN, PBEsol and RPBE, in our DFT code, 8 runs (99 to 100 atoms): 35 to 104 s each on one H100.", "r²SCAN relaxations in our DFT code, of a guest on the host's site, 4 runs (100 atoms): 195 to 653 s each on 8 vCPUs (AMD EPYC 9755, Intel Xeon).", "r²SCAN relaxation of an element's crystal in our DFT code, 2 runs (1 atoms): 9 to 10 s each on 8 vCPUs (AMD EPYC).", "PBEsol relaxation of an element's crystal in our DFT code, 2 runs (1 atoms): 7 to 8 s each on 8 vCPUs (AMD EPYC).", "RPBE relaxation of an element's crystal in our DFT code, 2 runs (1 atoms): 8 s each on 8 vCPUs (AMD EPYC)."]}